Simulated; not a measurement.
{"formula": "CeGa2Al2", "space_group": "I4/mmm", "property": "electric field gradients and quadrupole couplings", "method": {"name": "r²SCAN", "program": "dft", "known_error": "In our tests on 74 crystals, none a known magnet or with a U, 83 quadrupole couplings lay typically 10% from the measured ones, but small ones can be far off, and in four salts with nearly degenerate d orbitals Fe's Mössbauer splittings were mostly 1.6 to 3 times too large."}, "notes": ["The gradients are for atoms at rest. Vzz is the tensor's principal value of largest size. A coupling is the size of eQVzz/h, for the isotope's tabulated quadrupole moment Q (Stone, IAEA, INDC(NDS)-0833, 2021).", "Spin–orbit coupling is left out, which can move the gradients at and beside Ce. In our tests it moved some heavy elements' by next to nothing, and Bi's in Bi₂Se₃ by over half.", "The gradients are those of the magnetic state, whose order, uneven filling of the orbitals or slight distortion can give a site a gradient or an asymmetry that the structure's symmetry forbids. Where it makes a site's atoms differ, the largest is given. An NQR line leaves out the hyperfine field of that order, which would split it.", "The remaining notes are on the crystal's structure and ground state.", "r²SCAN leaves the 4f electron of trivalent Ce at the Fermi level, which can make an insulator a metal. A partly filled 4f shell has several states in r²SCAN, and a calculation can end in one that is up to 0.1 eV per atom above the lowest.", "r²SCAN can give a metal moments that are too large, or that the real one lacks, and can choose the wrong order."], "caution": "Some of these results are doubtful; see the notes after them.", "values": {"sites": {"Ce": {"Vzz_1e21_V_per_m2": null}, "Ga": {"Vzz_1e21_V_per_m2": 3.11, "asymmetry": 0.15, "isotope": "69Ga", "quadrupole_coupling_size_MHz": 12.9, "highest_NQR_line_MHz": 6.46}, "Al": {"Vzz_1e21_V_per_m2": -1.23, "asymmetry": 0.02, "Vzz_axis": "along c", "isotope": "27Al", "quadrupole_coupling_size_MHz": 4.35, "highest_NQR_line_MHz": 1.31}}}, "structure": {"cell": {"a": 4.216, "c": 11.129}, "sites": [["Ce", "2a", 0, 0, 0], ["Ga", "4e", 0, 0, 0.3871], ["Al", "4d", 0, 0.5, 0.25]], "relaxed_in": "r²SCAN", "starting_structure": "a calculated one from the Materials Project"}, "ground_state": {"method": "r²SCAN", "program": "dft", "energy_above_hull_meV_per_atom": 0, "magnetic_order": "ferromagnetic", "kind_of_order_is_decided_in_this_method": false}, "notes_on_the_results": {"notes": ["In 10²¹ V/m², Vzz comes out as +3.5 (asymmetry 0.47) at Ce. That isn't given as a value, since the f shell may be partly filled, and this calculation can't be relied on for which of its orbitals are filled.", "At Ga, a coarser mesh of k-points may change the gradient by up to a quarter, or by 0.04 × 10²¹ V/m² where it is small.", "The remaining notes are on the crystal's structure and ground state.", "The magnetic order is undecided, since the lowest states are too close to rank with confidence.", "A distortion to a lower symmetry strains the crystal by up to 0.2%, which is averaged out in the structure that is given."]}, "run_times": {"this_property": ["r²SCAN single point with electric field gradients (10 atoms, 2,160 k-points, spin-polarised): 8.9 min on 32 vCPUs (AMD EPYC).", "r²SCAN single point with electric field gradients (10 atoms, 972 k-points, spin-polarised): 3.3 min on 16 vCPUs (AMD EPYC).", "r²SCAN single point (10 atoms, 480 k-points, spin-polarised): 4.0 min on 16 vCPUs (AMD EPYC).", "Together these used 6.7 vCPU-hours."]}}